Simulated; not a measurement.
{"formula": "TiTe", "space_group": "Pnma", "property": "magnetic ground state among collinear orders", "method": {"name": "r²SCAN", "program": "dft", "known_error": "On metals with no moment on V to Ni or in an f shell in our tests, it told rightly whether a magnet has a net moment or is an antiferromagnet in 4 of 7, gave moments to 7 of 18 that have no magnetic order, and made weak magnets' moments several times too large. Its competing phases and elements may have used any of our builds. Put on one zero, their energies agreed within 0.13 meV per atom in nine of ten, but about one magnetic run in fifty ended in another state."}, "notes": ["The moments are spins alone, and a site's is that within a sphere whose radius is about 0.4 of its atom's shortest bond.", "The values with spin–orbit coupling rest on a further run, with no atom moved and the spins started along c. All the others leave it out.", "r²SCAN can give a metal moments that are too large, or that the real one lacks, and can choose the wrong order."], "caution": "Some of these results are doubtful; see the notes after them.", "structure": {"cell": {"a": 6.81, "b": 3.855, "c": 6.85}, "sites": [["Ti", "4c", 0.0069, 0.25, 0.2], ["Te", "4c", 0.2167, 0.25, 0.581]], "relaxed_in": "r²SCAN", "starting_structure": "a calculated one from the Open Quantum Materials Database"}, "values": {"magnetic_order": "antiferromagnetic", "kind_of_order_is_decided_in_this_method": true, "net_moment_μB_per_formula_unit": 0.0, "site_moments_μB": {"Ti": [1.07, -1.07]}, "with_spin_orbit": {"sizes_of_spin_moments_μB": {"Ti": 1.08}}, "without_it_on_the_same_k_points": {"sizes_of_spin_moments_μB": {"Ti": 1.07}}, "list_of_orders": [{"order": "the ground state's order (spins opposed in all of the Ti–Ti pairs at 3.35 Å, none at 3.47 Å, all at 5.14 Å, none at 5.19 Å and all at 5.26 Å)", "energy_meV_per_magnetic_atom": -101}, {"order": "spins opposed in half of the Ti–Ti pairs at 3.35 Å, all at 3.47 Å, half at 5.14 Å, none at 5.19 Å and half at 5.26 Å", "energy_meV_per_magnetic_atom": -92}, {"order": "spins opposed in all of the Ti–Ti pairs at 3.35 Å, all at 3.47 Å, none at 5.14 Å, all at 5.19 Å and none at 5.26 Å", "energy_meV_per_magnetic_atom": -77}, {"order": "spins opposed in half of the Ti–Ti pairs at 3.35 Å, none at 3.47 Å, half at 5.14 Å, all at 5.19 Å and half at 5.26 Å", "energy_meV_per_magnetic_atom": -67}, {"order": "parallel spins (0.8 μB on Ti)", "energy_meV_per_magnetic_atom": 0}]}, "ground_state": {"method": "r²SCAN", "program": "dft", "energy_above_hull_meV_per_atom": 42}, "notes_on_the_results": {"notes": ["By their coarse meshes of k-points, the list's energies can be several meV off.", "Spins are opposed in all of the Ti–Ti pairs at 3.35 Å and in none at 3.47 Å. The spins form alternating (010) layers, 1.9 Å apart.", "This is the lowest state found from 21 collinear starts. The list's distances and energies, per Ti, are from rougher runs with fewer k-points, on one structure close to the final one. With the two compared states relaxed and with the full k-points, this state lies 32 meV per Ti below parallel spins. The list leaves out further states, from −22 up."]}}